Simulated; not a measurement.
{"formula": "CdInPSe", "space_group": "R3m", "property": "point defect", "of": {"defect": "Cd on In's site"}, "method": {"name": "r²SCAN+rVV10 supercell at one k-point, searched from several starting structures in PBEsol, corrected for its size, and set against HSE06's band edges", "program": "VASP 6.6.1, with our DFT code for the band edges and the permittivity, and pydefect 0.10.1 for the correction"}, "notes": ["Charges from +1 to −1 were calculated, in a supercell of 48 atoms whose images lie 11.2 Å apart. There, at one mean-value k-point, away from Γ, VASP relaxed ten defect structures with PBEsol, and then, with r²SCAN+rVV10, the best at each charge that the defect held. A relaxation stops, often at its first step in the second functional, once it is predicted to gain under 4 meV more in the first or 8 meV in the second, and that gain is counted. One that runs out of steps may have up to 50 meV left. The size correction (after Kumagai and Oba) uses a static permittivity of 11.3 to 11.4 by axis.", "Only the nearest neighbours are listed, so longer bonds may be left out."], "caution": "Some of these results are doubtful; see the notes after them.", "values": {"host_band_gap_eV": 1.36, "stable_charges": [0, -1], "transition_levels": [{"charges": "0/-1", "above_valence_band_eV": 0.05, "below_conduction_band_eV": 1.31, "kind": "shallow acceptor"}], "formation_energy_with_fermi_level_at_valence_band_top_eV": {"0": 1.23, "-1": 1.27}, "formation_energy_with_fermi_level_in_mid_gap_eV": 0.59, "growth_for_these_energies": {"favours_the_defect": "most", "chemical_potentials_from_elements_at_0_K_eV": {"Cd": -0.04, "In": -0.46}, "in_equilibrium_with": ["the phases into which the crystal would decompose, in its place", "solid InP from the Materials Project", "solid CdP₂ from the Materials Project", "solid Cd₃P₂ from the Materials Project"]}, "opposite_growth": {"chemical_potentials_from_elements_at_0_K_eV": {"Cd": -0.14, "In": 0.0}, "in_equilibrium_with": ["the phases into which the crystal would decompose, in its place", "solid CdSe from the Materials Project", "solid InSe from the Materials Project"], "adds_to_formation_energy_eV": 0.56}}, "structure": {"cell": {"a": 4.211, "c": 20.953}, "sites": [["Cd", "3a", 0, 0, 0], ["In", "3a", 0, 0, 0.4903], ["P", "3a", 0, 0, 0.1207], ["Se", "3a", 0, 0, 0.6165]], "relaxed_in": "r²SCAN+rVV10", "starting_structure": "a calculated one, made by putting other elements into a structure from the Materials Project or the Crystallography Open Database and relaxing it with the learned potential PET-OMat"}, "ground_state": {"method": "r²SCAN+rVV10", "program": "our DFT code", "energy_above_hull_meV_per_atom": 18, "magnetic_order": "none"}, "notes_on_the_results": {"notes": ["Aligned by the mean electrostatic potential, HSE06's valence-band top lies 0.24 eV below r²SCAN+rVV10's, and its conduction-band bottom 0.17 eV above r²SCAN+rVV10's, whose gap is 0.96 eV with the supercell's settings. Unless it is said below, a deep level stays put while those edges move, so its depth changes by that edge's shift.", "The level (0/−1) is shallow: no deeper state of its hole was found by a search that began in PBEsol, and a hydrogen-like model with a calculated band mass of 0.44 free-electron masses binds it by roughly 0.046 eV.", "At a charge of −1, it has 3 P at 2.54 Å and 1 Se at 2.69 Å, where In had 3 P at 2.55 Å and 1 Se at 2.64 Å.", "These energies put the crystal 18 meV per atom above its competing phases of other formulas, which is within the functional's error, so it is taken as level with them, which narrows the chemical potentials' range or fixes them.", "With the Fermi level at the valence-band top, the formation energy is 2.17 eV at a charge of +1. By these runs that charge is never stable, and in a larger cell the defect may not keep it.", "With the Fermi level less than 0.09 eV below the conduction-band bottom its energy is below zero, so it would form until it had pushed the Fermi level back.", "The remaining notes are on the crystal's structure and ground state.", "At its size, the gap in r²SCAN+rVV10 is typically 20 to 40% too narrow, by our tests, and can be under half the real one."], "on_the_method": {"known_error": "This sort of defect wasn't checked systematically, but donors' levels deeper than 0.1 eV were 0.4 eV from measured ones on average, and anion vacancies' 0.6 eV; formation energies were 0.5 eV off for Schottky and Frenkel pairs, nearly all in halides, and a like calculation of neutral oxygen vacancies was 0.8 eV off."}}, "run_times": {"this_property": ["Our DFT code, r²SCAN single point, 2 runs (4 atoms): 6 s (108 k-points) and 8 s (392 k-points) on 4 vCPUs (AMD EPYC).", "Our DFT code, r²SCAN single point with band energies, 5 runs (4 atoms): from 7 s (242 k-points, bands at 12 k-points) to 17 s (242 k-points, bands at 150 k-points) on 4 vCPUs (AMD EPYC), summing to 50 s.", "Our DFT code, HSE06 single point with band energies (4 atoms, 196 k-points, bands at 1 k-point): 36 s on 16 vCPUs (AMD EPYC).", "Our DFT code, r²SCAN DFPT Γ-point phonons, permittivity and Born charges with their ground state (4 atoms, 242 k-points, 1,323-point k-mesh for the density and further k-points of its own for the field's response): 41 s on 16 vCPUs (AMD EPYC).", "pydefect, finite-size charge corrections, 9 runs: 2 to 4 s each on 4 vCPUs (AMD EPYC), summing to 26 s.", "Its runs, timed or not, include those on the perfect crystal, and any on an element, but not those behind its hull of competing phases."]}}